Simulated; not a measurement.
{"title": "HCl splitting its H–Cl bond, from starts over Hf and O, on hydroxylated monoclinic HfO₂(-111), with 2.3 terminal OH, 2.3 bridging OH and 2.3 H₂O per nm²", "sort": "an etchant's dissociation", "process": "chemical etching, by neutral molecules or atoms in a vacuum, with no ions, light or solvent", "equation": "the surface + HCl(g) → Cl (on 1 Hf) + H (on 1 O)", "notation": "A star marks an atom that is bound to the rest of the solid, a dot a dangling bond, and (g) one molecule or atom in the gas.", "surface": "hydroxylated monoclinic HfO₂(-111), with 2.3 terminal OH, 2.3 bridging OH and 2.3 H₂O per nm².", "molecules": ["HCl, hydrogen chloride"], "series": [{"series": "A molecule parts over two of the surface's atoms (the proton's relay: none; the surface: hydroxylated monoclinic HfO₂(-111), with 2.3 terminal OH, 2.3 bridging OH and 2.3 H₂O per nm²; the atoms to which its halves are drawn: Hf and O)", "what_changes": "the etchant", "here": "HCl"}, {"series": "A molecule parts over two of the surface's atoms (the etchant: HCl; the proton's relay: none; the atoms to which its halves are drawn: a cation and O)", "what_changes": "the surface and its site", "here": "hydroxylated monoclinic HfO₂(-111), with 2.3 terminal OH, 2.3 bridging OH and 2.3 H₂O per nm²; Hf and O"}], "method": {"slab": "The slab was cut from the bulk crystal, with 3 trilayers, of which the lowest is held. Water was partly split on it, at places that were sought with the learned potential PET-MAD and ranked in r²SCAN+rVV10. Its back has the same ending, which is held too. For this record DFT relaxed all but the 54 held atoms of the slab's 144 (Hf₃₆H₂₄O₈₄), in a periodic cell of 11.87 by 12.09 Å at 114° (1.31 nm²) that is 25 Å high.", "dft": "Plane-wave PAW DFT, with a cutoff of 540 eV (around which the plane waves fade out), the Γ point alone, Gaussian smearing of 0.01 eV and a dipole correction. Each gas is one molecule in a box, at the same cutoff. Structures were converged on r²SCAN+rVV10's own forces, to 0.03 eV/Å unless a doubt says otherwise, by our optimiser, in which a learned potential only chooses the next point. Each energy is then a single point with a search for lower electronic states, magnetic ones included. The values in HSE06-D3(BJ), rev-vdW-DF2, RPBE and ωB97M-V are such single points on r²SCAN+rVV10's structures, and not those methods' own minima or saddles. RPBE has no dispersion term, so can put a state that dispersion binds, as it does a large adsorbed molecule, far too high.", "search": "Paths were searched with the potential PET-MAD (PET-MAD-S 1.6, learned from r²SCAN without spin), with D3(BJ) added. From 2 choices of reacting atoms it relaxed 128 poses with the bonds half made, tried to climb from 3 of them to saddles, and drove the bonds from 16 other starts, and found 16 paths, repeats included. One of the lowest paths was then tried in DFT. A lower path, or another reaction altogether, may exist. Any barrier between the gas and the path's start wasn't searched for in DFT. Beside those counts, a second search from 22 new starts, with another learned potential, offered DFT no further path.", "zero_point_terms": "They are harmonic, from the vibrations of 12 atoms at and around the reacting bonds, with all the others held."}, "known_errors": ["This sort of step hasn't been checked against measurements. Where 17 saddles from the same search were set against experiments, mostly for small molecules on silicon and metals, r²SCAN+rVV10's energy from the gas was off by 0.38 eV on average (70% of their mean size), and too low in 16.", "In a random 44 steps with a whole barrier, a harder search from another seed moved that by a mean 0.04 eV (3%), and lowered no highest saddle by over 0.05 eV, but in two it found only a barrier 0.3 or 0.5 eV (5 or 48%) higher. Of eight with a partial or stray path, it lowered one by 1.05 eV (75% of those barriers' mean). Of 11 with no barrier, it gave a saddle in one. ", "Energies are electronic ones, extrapolated to no smearing, with no zero-point, thermal or entropy terms and no spin–orbit coupling. They hold for this slab and coverage, and the slab's size wasn't varied for this case."], "reacting_bonds": {"mechanism_searched": "The molecule's Cl is drawn towards Hf, but may end elsewhere. Its H is drawn towards O, but may end elsewhere.", "site_and_mechanism": "over two bonded atoms", "bonds_to_break": ["Cl145–H146"], "pairs_that_the_search_drew_together": ["Hf115–Cl145", "O121–H146"]}, "outcome": "No barrier was found along this path. DFT followed it downhill to the reacted state. It starts 0.35 eV below the reactants apart, with the gas's nearest atom 2.5 Å from one of the surface's.", "values": [{"quantity": "barrier from the path's start to its end", "definition": "No saddle was found, in r²SCAN+rVV10. The other methods didn't test that.", "eV": {"r²SCAN+rVV10": 0.0}}, {"quantity": "reaction energy", "definition": "The energy of the path's end less that of the reactants apart. It's negative where the step releases energy. The product is the minimum in which this path ends, and may not be the lowest.", "eV": {"r²SCAN+rVV10": -1.58, "HSE06-D3(BJ)": -1.61, "rev-vdW-DF2": -1.32, "RPBE": -0.72, "ωB97M-V": -1.55}, "agreement": "The slab's 4 methods with dispersion agree on the sign, and span 0.29 eV, or 18% of r²SCAN+rVV10's value. RPBE, without dispersion, has the same sign as r²SCAN+rVV10.", "zero_point_term_to_add_eV": {"r²SCAN+rVV10": 0.12}}, {"quantity": "reaction energy to the lowest product found", "definition": "The energy of the same bond's splitting, to the lowest product of a separate search over sites and conformers, which a learned potential proposed and DFT relaxed. No path to that product was calculated. This case's series take this value. Its route or site: over two bonded atoms. In it Hf115 is bonded to O109, O92, O121, O95, O125, O119 and Cl145; O119 is bonded to H146, Hf113, Hf104 and Hf115; Cl145 is bonded to Hf115; H146 is bonded to O119.", "eV": {"r²SCAN+rVV10": -1.71, "HSE06-D3(BJ)": -1.77, "rev-vdW-DF2": -1.41, "RPBE": -0.81, "ωB97M-V": -1.65}, "agreement": "The slab's 4 methods with dispersion agree on the sign, and span 0.36 eV, or 21% of r²SCAN+rVV10's value. RPBE, without dispersion, has the same sign as r²SCAN+rVV10."}], "states": {"about": "All of these are r²SCAN+rVV10's, unless a key names another method. An atom's number is its place in the cell, and a bonded neighbour is any atom within about 1.3 times the sum of the covalent radii, which at a saddle can be a mere contact. Energies count from the surface before the step, with any arriving gas far away. Stiff vibrations are the harmonic ones above 1300 cm⁻¹, of the atoms around the reacting bonds alone. A slab's gap and edges are those of the whole thin slab at its k-points, surface states and underside included, so they aren't the material's own. Where a molecule has no bound empty level, its LUMO is a state of its box. The dipole is the whole cell's, and is positive where its positive end is on top.", "in_order": [{"state": "the surface before the step", "is": "a minimum", "stiff_vibrations_per_cm": [3605], "bonded_neighbours_Å": {"Hf115": "O92 1.98, O109 2.05, O95 2.11, O119 2.15, O125 2.16, O121 2.18", "O121": "Hf100 2.07, Hf112 2.13, Hf115 2.18"}, "bader_charges_e": {"Hf115": 2.72, "O121": -1.35}, "gap_eV": {"r²SCAN+rVV10": 4.85, "HSE06-D3(BJ)": 5.89}, "band_edges_from_the_vacuum_eV": {"r²SCAN+rVV10": {"highest_filled": -6.57, "lowest_empty": -1.72}, "HSE06-D3(BJ)": {"highest_filled": -7.28, "lowest_empty": -1.39}}, "dipole_e_Å": 0.0}, {"state": "the arriving gas", "is": "a molecule of HCl", "lengths_Å": {"Cl145–H146": 1.28}, "stiff_vibrations_per_cm": [2974], "bonded_neighbours_Å": {"Cl145": "H146 1.28", "H146": "Cl145 1.28"}, "bader_charges_e": {"Cl145": -0.29, "H146": 0.29}, "homo_lumo_gap_eV": {"r²SCAN+rVV10": 7.77, "HSE06-D3(BJ)": 8.29}}, {"state": "the path's start", "is": "no minimum, but the point from which DFT's free relaxation began, as the potential's search placed it", "energy_eV": -0.35, "lengths_Å": {"Cl145–H146": 1.29, "Hf115–Cl145": 4.34, "O121–H146": 2.54}}, {"state": "the path's end", "is": "a minimum", "energy_eV": -1.58, "lengths_Å": {"Cl145–H146": 2.16, "Hf115–Cl145": 2.58, "O121–H146": 0.98}, "stiff_vibrations_per_cm": [3528, 3819], "bonded_neighbours_Å": {"Hf115": "O92 2.03, O109 2.06, O119 2.13, O95 2.13, O125 2.16, O121 2.52, Cl145 2.58", "O121": "H146 0.98, Hf100 2.15, Hf112 2.21, Hf115 2.52", "Cl145": "Hf115 2.58", "H146": "O121 0.98"}, "bader_charges_e": {"Hf115": 2.72, "O121": -1.35, "Cl145": -0.74, "H146": 0.63, "sum over the atoms from the gas": -0.11}, "gap_eV": {"r²SCAN+rVV10": 4.85, "HSE06-D3(BJ)": 5.92}, "dipole_e_Å": -0.24}]}, "structures": {"about": "Positions in Å of the reacting groups and the atoms that hold them, with the vacuum along +z. The minima and saddles are r²SCAN+rVV10's. The slab is periodic in its plane, so two bonded atoms may be printed a cell apart.", "the path's start": "O92 -0.25 2.64 13.64; O95 -3.03 3.55 13.95; Hf100 -4.13 5.38 14.53; O109 0.00 5.09 14.91; Hf112 -1.14 6.90 14.98; Hf115 -1.27 3.49 15.11; O119 -2.23 1.62 15.48; O121 -2.39 5.31 15.66; O125 0.39 2.65 16.20; Cl145 -2.75 4.39 19.09; H146 -2.44 5.27 18.21", "the path's end": "O92 -0.23 2.62 13.68; O95 -2.98 3.66 14.05; Hf100 -4.20 5.41 14.50; O109 -0.07 5.10 15.00; Hf112 -1.10 6.99 14.94; Hf115 -1.23 3.43 15.25; O119 -2.22 1.54 15.34; O121 -2.51 5.53 15.82; O125 0.51 2.52 16.15; Cl145 -1.80 3.51 17.77; H146 -2.46 5.32 16.77"}, "run_times": ["search for the step's paths with the learned potential PET-MAD and D3(BJ) (146 atoms): 1,111 s on 16 vCPUs (AMD EPYC).", "starts for a second search with the learned potential PET-MAD and D3(BJ) (146 atoms): 364 s on 8 vCPUs (AMD EPYC).", "searches for saddles and their ends with a learned potential, and not DFT (146 atoms): 3 s on one shared H100.", "r²SCAN+rVV10 relaxation, with the learned potential PET-MAD choosing the steps, 4 runs (144 to 146 atoms): 58 to 70 s each on 16 vCPUs (AMD EPYC).", "r²SCAN+rVV10 single point, with a search for lower electronic states, 6 runs (144 to 146 atoms): 111 to 192 s each on 16 vCPUs (AMD EPYC, Intel Xeon).", "r²SCAN+rVV10 relaxation of a molecule in the DFT code, with the learned potential PET-MAD choosing the steps (2 atoms): 11 s on 8 vCPUs (AMD EPYC).", "r²SCAN+rVV10 single point of a molecule in the DFT code, with a search for lower electronic states (2 atoms): 15 s on 8 vCPUs (AMD EPYC).", "r²SCAN+rVV10 search for saddles and their ends in the DFT code, with the learned potential PET-MAD choosing the steps (146 atoms): 155 s on 16 vCPUs (AMD EPYC).", "search for the lowest product with the learned potential PET-MAD and D3(BJ) (146 atoms): 506 s on 16 vCPUs (AMD EPYC).", "rev-vdW-DF2 single point, with a search for lower electronic states, 3 runs (144 to 146 atoms): 63 to 141 s each on 16 vCPUs (AMD EPYC, Intel Xeon).", "RPBE single point, with a search for lower electronic states, 3 runs (144 to 146 atoms): 39 to 65 s each on 16 vCPUs (AMD EPYC).", "HSE06-D3(BJ) single point, with a search for lower electronic states (146 atoms): 1,206 s on 16 vCPUs (Intel Xeon).", "ωB97M-V single point, with a search for lower electronic states (146 atoms): 4,093 s on 16 vCPUs (Intel Xeon).", "rev-vdW-DF2 single point of a molecule in the DFT code, with a search for lower electronic states (2 atoms): 12 s on 8 vCPUs (AMD EPYC).", "RPBE single point of a molecule in the DFT code, with a search for lower electronic states (2 atoms): 6 s on 8 vCPUs (AMD EPYC).", "HSE06-D3(BJ) single point of a molecule in the DFT code, with a search for lower electronic states (2 atoms): 14 s on 8 vCPUs (AMD EPYC).", "ωB97M-V single point of a molecule in the DFT code, with a search for lower electronic states (2 atoms): 33 s on 8 vCPUs (AMD EPYC).", "HSE06-D3(BJ) single point, with a search for lower electronic states, 2 runs (144 to 146 atoms): 20 to 24 s each on one H200.", "ωB97M-V single point, with a search for lower electronic states, 2 runs (144 to 146 atoms): 52 s each on one H200.", "r²SCAN+rVV10 force constants by finite differences in the DFT code, 2 runs (144 to 146 atoms): 828 to 1,242 s each on 16 vCPUs (Intel Xeon).", "r²SCAN+rVV10 force constants by finite differences in the DFT code (2 atoms): 27 s on 8 vCPUs (AMD EPYC)."]}